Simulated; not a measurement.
{"formula": "FeCu3Al4", "space_group": "P4/mmm", "property": "a calculation that gave no result", "of": {"calculation": "the spins' linear response", "settings": {"transition": "Néel", "functional": "r2SCAN"}}, "method": {"name": "the spins' linear response, for the crystal as relaxed in r²SCAN", "program": "dft"}, "notes": ["The remaining notes are on the crystal's structure and ground state.", "r²SCAN puts the magnetic metals Cr, Fe and Co too low in energy beside many of their compounds, so one that has been made can seem unstable, most of all where that element is among its competing phases.", "r²SCAN can give a metal moments that are too large, or that the real one lacks, and can choose the wrong order."], "structure": {"cell": {"a": 2.912, "c": 11.874}, "sites": [["Fe", "1a", 0, 0, 0], ["Cu", "1b", 0, 0, 0.5], ["Cu", "2g", 0, 0, 0.2438], ["Al", "2h", 0.5, 0.5, 0.1122], ["Al", "2h", 0.5, 0.5, 0.3703]], "relaxed_in": "r²SCAN", "starting_structure": "a calculated one from the Alexandria database"}, "ground_state": {"method": "r²SCAN", "program": "dft", "energy_above_hull_meV_per_atom": 27, "magnetic_order": "antiferromagnetic"}, "notes_on_the_results": {"notes": ["The calculation in r²SCAN gave no ordering temperature. The response couldn't be completed, as happens where a moment dies on the finer mesh or the state is unstable, so there are no values."]}, "run_times": {"this_calculation": ["r²SCAN single point (16 atoms, 100 k-points, spin-polarised, light settings): 14 s on 4 vCPUs (AMD EPYC).", "r²SCAN single point with exchange couplings, stopped by an error (16 atoms, 432 k-points, spin-polarised): 50 s on 16 vCPUs (AMD EPYC).", "Together these used 14 vCPU-minutes."]}}